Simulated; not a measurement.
{"formula": "Pd5ZnIn2", "space_group": "Pbam", "property": "orbital make-up of the electronic states", "method": {"name": "r²SCAN, with Löwdin's projections of the states", "program": "our DFT code", "known_error": "In our tests on 61 crystals, our DFT code and VASP agreed within 0.05 eV on a centre and 1 point on a share nine times in ten, but another choice of orbitals often changes a share by 10 to 60% of itself, and typically moves a centre by 0.1 eV, or by 0.3 for an early metal's d and 0.7 for a metal's p."}, "notes": ["Our DFT code projects the states on free atoms' orbitals, made orthogonal by Löwdin's method, and our own script averages over energy, so counts and shares are approximate.", "A shell's centre is the mean energy of the middle 80% of its filled states, over all its element's atoms, and its marks are the means around their 10% and 90% points. Its count includes its share of the bonds, so a formally empty shell has one too.", "In our tests against measurement (in arXiv:1505.05245 and arXiv:2007.11150), r²SCAN put the d states of Zn and Cd 1.6 to 3.2 eV too high.", "Energies are from the Fermi level, and states are counted down to −12 eV, or −17 for Zn 3d, In 5s and In 5p. A shell may have gaps between its marks, so its centre is a mean and needn't be a level. Weight in a distant band can pull a mark far out, and the centre too.", "Densities of states are of both spins, and are converged to about 5%, except beside narrow peaks and in dips. Those at the Fermi level are averaged over about 0.1 eV, so beside a steep edge they take in its tail.", "The rest of the states lies in shells that aren't named, such as most elements' outer s, or in no orbital, as between the atoms. Most metals' empty p shells aren't projected on, so their neighbours' counts and shares take in part of that weight.", "These states are calculated without spin–orbit coupling, which would split In 5p."], "structure": {"cell": {"a": 5.576, "b": 10.971, "c": 4.143}, "sites": [["Pd", "2a", 0, 0, 0], ["Pd", "4g", 0.0622, 0.2594, 0], ["Pd", "4h", 0.1919, 0.606, 0.5], ["Zn", "2c", 0, 0.5, 0], ["In", "4h", 0.1842, 0.86, 0.5]], "relaxed_in": "r²SCAN", "starting_structure": "a calculated one from the Alexandria database"}, "values": {"filled_shells": {"Pd 4d": {"electrons_per_atom": 9.4, "centre_eV": -2.96, "lower_mark_eV": -4.7, "upper_mark_eV": -1.4}, "Zn 3d": {"electrons_per_atom": 10.0, "centre_eV": -7.28, "lower_mark_eV": -7.5, "upper_mark_eV": -6.6}, "In 5s": {"electrons_per_atom": 1.2, "centre_eV": -6.17, "lower_mark_eV": -8.4, "upper_mark_eV": -1.0}, "In 5p": {"electrons_per_atom": 2.0, "centre_eV": -3.93, "lower_mark_eV": -6.7, "upper_mark_eV": -1.0}}, "states_at_the_fermi_level_per_eV_per_atom": 0.22, "mean_states_per_eV_per_atom_in_ranges_from_the_fermi_level": {"−1.5 to 0 eV": 0.55, "−0.3 to 0 eV": 0.23, "0 to 0.3 eV": 0.23, "0 to 1.5 eV": 0.3}, "shares_at_the_fermi_level_percent": {"Pd 4d": 34, "In 5p": 31, "In 5s": 9, "the rest": 25}, "states_at_the_fermi_level_per_eV_per_atom_of_its_element": {"Pd 4d": 0.12, "Zn 3d": 0.005, "In 5s": 0.081, "In 5p": 0.28}}, "ground_state": {"method": "r²SCAN", "program": "our DFT code", "energy_above_hull_meV_per_atom": 0, "magnetic_order": "none"}, "notes_on_the_results": {"notes": ["Within 1.5 eV of the Fermi level the density of states, per eV and atom and averaged over about 0.1 eV, is highest (1.22) at the lower end of that range. Within 1.5 eV of the Fermi level it is lowest (0.22) at +0.10 eV."]}, "run_times": {"this_property": ["Our DFT code, r²SCAN single point with density of states (16 atoms, 252 k-points, 1,152-point k-mesh for the density of states): 43 s on 16 vCPUs (AMD EPYC)."]}}